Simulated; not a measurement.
{"material": "amorphous B₅₇Mg₁₉Al₁₈Si₆ oxide", "nominal_atomic_percent": {"Al": 7.39, "B": 23.41, "Mg": 7.8, "O": 58.93, "Si": 2.46}, "how_its_cells_were_made": "The learned potential PET-MAD-S 1.6 cooled 6 melts of about 100 atoms (starting temperature 2700 to 3500 K) at 74 to 95 K/ps, with its pressure corrected to DFT's, to 45% of their starting temperature, and then to 300 K in a few ps. VASP, in r²SCAN+rVV10 without spin, then relaxed each glass's atoms and volume at 0 K. Springs kept the hot anions from pairing. So fast a quench leaves more disorder than a real glass has, and the composition may really crystallise or unmix.", "cell": "Number 6 of 6. One cell's values scatter about the glass's.", "atoms_in_the_cell": {"Al": 7, "B": 23, "Mg": 8, "O": 59, "Si": 3}, "structure": {"method": "A learned potential's quench, last relaxed in r²SCAN+rVV10 by our DFT code.", "cubic_cell_side_angstrom": 10.729, "positions_angstrom": {"Al": [[1.39, 7.66, 6.68], [0.67, 3.7, 3.72], [8.99, 8.08, 6.58], [8.19, 1.74, 2.56], [9.09, 3.45, 8.22], [7.54, 4.56, 10.49], [5.56, 5.03, 2.15]], "B": [[1.29, 6.53, 10.05], [10.54, 8.43, 0.12], [0.25, 0.17, 0.39], [6.73, 3.31, 4.01], [2.73, 5.53, 3.01], [0.45, 5.81, 2.17], [4.5, 8.75, 0.2], [0.22, 1.59, 9.28], [1.71, 8.68, 4.51], [5.62, 6.54, 10.44], [7.69, 10.32, 5.58], [8.82, 10.05, 3.56], [5.63, 0.01, 9.72], [2.37, 1.72, 8.12], [1.65, 1.99, 1.89], [5.36, 7.8, 5.92], [4.61, 7.15, 3.75], [4.25, 1.78, 6.88], [9.55, 4.04, 1.5], [3.76, 3.21, 2.15], [9.38, 4.38, 5.81], [2.6, 6.87, 8.37], [4.44, 2.62, 4.56]], "Mg": [[0.5, 10.66, 2.85], [1.14, 4.42, 8.06], [2.38, 8.07, 1.75], [7.17, 5.92, 4.55], [3.5, 9.62, 7.09], [9.47, 6.72, 8.94], [6.41, 8.45, 8.47], [6.99, 5.75, 7.51]], "O": [[8.22, 4.86, 8.9], [5.22, 8.71, 6.93], [6.78, 0.44, 6.11], [6.52, 0.11, 8.67], [1.15, 0.89, 1.16], [9.29, 0.42, 2.92], [2.63, 6.38, 9.66], [0.37, 5.73, 9.51], [10.01, 4.09, 4.64], [9.29, 2.76, 1.72], [10.51, 2.85, 9.08], [5.05, 3.17, 1.39], [5.88, 6.6, 9.13], [1.36, 1.04, 8.74], [1.78, 9.25, 3.31], [1.06, 2.05, 3.14], [3.5, 9.3, 0.82], [3.31, 6.84, 3.41], [6.91, 4.39, 3.14], [6.87, 1.2, 1.6], [2.62, 2.77, 1.39], [3.79, 4.73, 2.37], [5.33, 9.39, 9.95], [8.87, 7.17, 4.96], [4.75, 8.12, 4.71], [3.42, 0.86, 7.62], [7.64, 10.02, 4.21], [3.83, 2.47, 3.37], [0.09, 9.63, 0.87], [10.12, 4.24, 7.0], [7.97, 7.45, 7.81], [1.01, 7.67, 0.1], [1.97, 4.81, 3.94], [8.09, 2.14, 7.73], [0.8, 7.56, 4.75], [2.48, 3.01, 7.9], [3.84, 1.95, 5.61], [10.28, 0.7, 10.11], [5.43, 2.18, 7.43], [2.13, 6.1, 7.3], [7.59, 2.31, 4.07], [1.75, 6.12, 1.93], [10.24, 6.7, 2.61], [5.68, 6.52, 3.19], [10.52, 7.68, 7.3], [6.18, 5.5, 0.5], [6.92, 2.97, 10.37], [8.86, 4.94, 0.81], [6.04, 6.63, 6.02], [4.89, 7.43, 0.45], [9.42, 8.1, 10.3], [2.18, 9.03, 5.73], [8.67, 9.75, 6.31], [5.11, 1.03, 10.43], [2.57, 8.2, 8.08], [9.81, 9.08, 3.54], [0.08, 4.47, 2.08], [8.07, 4.77, 5.94], [5.56, 3.36, 4.77]], "Si": [[10.07, 7.54, 3.96], [6.0, 2.07, 0.6], [6.79, 1.28, 7.5]]}}, "density": {"method": "The volume that VASP's r²SCAN+rVV10 gave after the learned potential's quench.", "known_error": "It was 4% from the measured density (root mean square) in 45 oxide glasses and dense films.", "g_per_cm3": 2.23}, "thermal_conductivity": {"method": "Calculated by the harmonic theory of Allen and Feldman, in r²SCAN+rVV10 without spin, by our plane-wave PAW DFT code. That relaxed the cell's atoms again at its volume, to 0.003 eV/Å, and found its force constants by perturbation theory, at 500 eV and Γ. They were interpolated to 4×4×4 wavevectors, with the long-ranged forces of the Born charges. A mode's diffusivity sums its couplings to the others by the heat flux, and we gave that sum's delta function a Gaussian's standard deviation of 1.7 meV, which is four spacings of the lower half of the modes. The modes have Bose–Einstein statistics, and the structure is frozen at every temperature. Anharmonicity, the long free paths of sound waves, any electrons' heat and a film's interfaces are left out.", "known_error": "It usually reads low, and it failed its check on films. For about 55 bulk oxide glasses at room temperature, it gave a median 0.8 of the measured value, and 0.65 to 1.1 for eight in ten. About a quarter of those were measured as diffusivities, which we multiplied by our own heat capacities. For 19 oxide and nitride films the median was 0.8 too, but that range was 0.5 to 1.6, and it predicted the changes between one laboratory's films no better than assuming none. In–Zn and In–Ga–Zn oxides read 0.45 to 0.75, and no oxide of Hf or Zr could be checked. Other temperatures are nearly unchecked, and the cold values can be much lower still, as Si₃N₄'s was at 100 K.", "at_300_k_w_per_m_k": 0.724, "along_x_y_and_z_at_300_k_w_per_m_k": [0.723, 0.745, 0.704], "by_temperature_w_per_m_k": {"100 K": 0.361, "150 K": 0.499, "200 K": 0.596, "250 K": 0.669, "300 K": 0.724, "400 K": 0.803, "500 K": 0.856, "600 K": 0.893}}, "dielectric_response": {"method": "Perturbation theory in r²SCAN+rVV10 by our DFT code, on a shifted 2×2×2 mesh, with the ions' part from the harmonic modes at Γ. One soft mode can dominate that part in a cell.", "known_error": "These weren't themselves checked against measurements. In 356 oxide cells both constants were a median 2% above those of a method in VASP, whose static constant erred by about 25% against measured oxides. That one was 1.6 to 1.8 times too high for five of nine films with much La or Zr, and only 0.4 to 0.6 of the four highest measured constants, those of Nb₂O₅, SrTa₂O₆, LaLuO₃ and a bismuth borate.", "electronic_dielectric_constant": 2.3, "static_dielectric_constant": 4.82, "mean_born_charges_e": {"Al": 2.61, "B": 2.13, "Mg": 2.03, "O": -1.58, "Si": 3.19}}, "run_times": ["r²SCAN+rVV10 relaxation, perturbation theory with a field and Allen–Feldman sums in our DFT code (100 atoms): 390 s on 16 vCPUs (AMD EPYC)."]}